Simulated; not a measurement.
{"formula": "K4BrCl3", "space_group": "Cmmm", "property": "refractive index and optical absorption", "method": {"name": "r²SCAN+rVV10 by independent particles, moved to HSE06's gap, without excitons, local fields, phonons or spin–orbit coupling", "program": "dft", "known_error": "In our tests on 54 crystals with direct gaps over 1.2 eV, it missed the refractive index measured below the gap by 3% on average, while Abbe numbers were about a quarter too high, and absorption near the edge was often only half the measured."}, "notes": ["The onsets rest on HSE06's gap, which is too narrow in such halides, and leave out excitons, which lower a real edge and so take back part of that error. In our tests on five, that gap lay from 1.5 eV under the measured edge of absorption to 0.3 above it.", "The remaining notes are on the crystal's structure and ground state.", "The gap of a halide in r²SCAN+rVV10 is typically 25 to 35% too narrow, by our tests."], "caution": "Some of these results are doubtful; see the notes after them.", "values": {"refractive_index_at_long_wavelengths": 1.56, "electronic_permittivity": 2.45, "refractive_index_at_589_nm": 1.58, "birefringence_at_long_wavelengths": 0.0, "birefringence_at_589_nm": 0.0, "abbe_number": 46, "onset_of_direct_absorption_at_1_per_μm_eV": 6.19, "onset_above_band_gap_eV": 0.1, "onset_of_direct_absorption_at_10_per_μm_eV": 7.03, "direct_absorption_at_589_nm_per_μm": 0, "efficiency_of_an_ideal_solar_cell_0.5_μm_thick_by_direct_absorption_percent": 0.0}, "structure": {"cell": {"a": 8.931, "b": 12.627, "c": 4.464}, "sites": [["K", "4g", 0.2417, 0, 0], ["K", "4j", 0, 0.2459, 0.5], ["Br", "2c", 0.5, 0, 0.5], ["Cl", "2d", 0, 0, 0.5], ["Cl", "4e", 0.25, 0.25, 0]], "relaxed_in": "r²SCAN+rVV10", "starting_structure": "a calculated one from the Alexandria database"}, "ground_state": {"method": "r²SCAN+rVV10", "program": "dft", "energy_above_hull_meV_per_atom": 4, "magnetic_order": "none"}, "notes_on_the_results": {"notes": ["Every transition is moved up by 0.69 eV, which makes the least direct gap 6.09 eV, as in HSE06. That is also its band gap.", "The transition across r²SCAN+rVV10's least direct gap, at Γ, is allowed: its Kane energy 2|p|²/m is 1.43 eV, as a mean over polarisations (0.00 along a, 0.00 along b and 4.3 along c). Another strong transition lies only 0.11 eV higher, and isn't counted.", "Some polarisation reaches 1 per μm at 6.11 eV, and at 6.22 eV all of them do, a spread of 0.11 eV. By axis, it is first reached at 6.22 eV along a, 6.20 eV along b and 6.11 eV along c.", "Up to 13 eV, the mean ε₂, smoothed by 0.1 eV, has peaks of 3.8 at 8.9 eV and 4.1 at 11.5 eV.", "Spin–orbit coupling, which is left out, narrows the band gap by 0.10 eV, and may move the onsets by as much."]}, "run_times": {"this_property": ["HSE06 single point with band energies (8 atoms, 45 k-points, bands at 6 k-points): 15 s on 16 vCPUs (Intel Xeon).", "r²SCAN+rVV10 single point with independent-particle optics (8 atoms, 80 k-points, 20-point k-mesh for the optics, 77 bands, k·p interpolation between the k-points): 59 s on 4 vCPUs (Intel Xeon).", "r²SCAN+rVV10 single point with independent-particle optics (8 atoms, 80 k-points, 1 k-point for the optics, 25 empty bands): 12 s on 4 vCPUs (AMD EPYC).", "Together these used 8.7 vCPU-minutes."]}}